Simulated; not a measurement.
{"reaction": "HfHCl3 → HfHCl2 + Cl", "what": "Loss of Cl from trichlorohydridohafnium as a radical, in the gas", "about": "Each species is calculated as one uncharged molecule in vacuum, in its lowest form found, whatever its form in a real solid, liquid or vapour. Molecules are chosen to fill series, and some have never been made.", "series": ["Loss of Cl from MHCl3 as a radical, in the gas", "Loss of X from HfHX3 as a radical, in the gas", "Loss of Cl from HfCl3Z as a radical, in the gas"], "method": {"program": "The DFT code, in Gaussian basis sets, with all electrons and scalar relativity (X2C).", "structures": "Shapes, conformers and spins were searched with the learned potential OrbMol-v2. The lowest few of each spin were then relaxed in PBE0-D3(BJ), which also gave the harmonic vibrations. That used x2c-TZVPPall on C and H, and the energies' basis on other atoms.", "energies": "Single points on those structures, each with a search for lower electronic states, in x2c-TZVPPall (quadruple zeta from K on) with added diffuse functions, and with no counterpoise correction. Open shells are unrestricted, and so is a singlet where that lowers it. Each species has the spin that is lowest in ωB97M-V, which is the main method. ωB97M(2) is a double hybrid. Its second-order term can fail badly for a partly filled d shell, above all in the first row.", "CCSD(T)": "On restricted Hartree–Fock orbitals, in x2c-TZVPPall, plus MP2's change on going to x2c-QZVPPall with added diffuse functions. Hf to Hg instead have cc-pwCVTZ-PP and cc-pwCVQZ-PP, with core potentials. The valence is correlated, with any shells just under it, and the rest is frozen. It isn't extrapolated to a complete basis.", "thermal_terms": "An ideal gas at 1 bar, of rigid rotors with PBE0-D3(BJ)'s unscaled harmonic vibrations. The entropy of modes under about 100 cm⁻¹ is damped by Grimme's formula. Only one conformer counts, so entropies and free energies of floppy molecules are rough. All the methods share these terms, and the spin–orbit shift.", "charges_and_bond_orders": "Intrinsic charges and spin populations come from the DFT code's own form of intrinsic atomic orbitals, and bond orders are Wiberg–Mayer indices in similar orbitals.", "spin_orbit_coupling": "Its shift is that of self-consistent two-component PBE0, in a triple-zeta basis with spin–orbit core potentials on heavy atoms. A light degenerate radical has its first-order lowering instead, and a free F, Cl or Br atom has its hydride's shift plus that lowering (an atom's from the DFT code's built-in PBE atom)."}, "check_against_measurements": "This reaction counts as unchecked, as the check had too few cases like it. On 30 measured transition metals' bond enthalpies (nearly all to F, Cl or methyl, and none of them to Zr or Hf), ωB97M-V is off by a mean of 18 kJ/mol (4.8%), and passes the marks that were set beforehand.", "check_of_the_search": "Of 139 random reactions that were searched again, with 2.5 times the effort and other random starts, 0 of 263 species and 2 of 32 saddles came out over 4 kJ/mol lower. The largest fall in a barrier was 41 kJ/mol (13%). The reaction enthalpies moved by a mean of 0.1 kJ/mol (0.04%). That leaves out 1 whose repeat hadn't ended.", "products_less_reactants": {"enthalpy_at_298_K_kJ_per_mol": {"ωB97M-V": 523.0, "PBE0-D3(BJ)": 518.4, "r²SCAN-D4": 525.0, "ωB97M(2)": 523.6, "CCSD(T)": 522.3}, "agreement": "The 5 values agree on its sign. They span 7 kJ/mol, or 1% of ωB97M-V's.", "its_parts_kJ_per_mol": {"ωB97M-V electronic energy": 531.4, "spin–orbit shift": -4.7, "PBE0-D3(BJ) zero-point energy": -6.6, "heating to 298 K": 2.9}, "PBE0-D3(BJ)_entropy_at_298_K_J_per_mol_K": 144, "ωB97M-V_Gibbs_energy_at_1_bar_kJ_per_mol": {"298 K": 480, "500 K": 450, "700 K": 420}, "D3(BJ)_dispersion's_part_of_PBE0's_value_kJ_per_mol": 5.8}, "the_broken_bond_in_PBE0-D3(BJ)": {"ligand": "Cl", "distances_Å": {"Hf–Cl": 2.302}, "bond_order": 1.09, "relaxed_force_constant_N_per_m": 259, "ligand's_intrinsic_charge_e": -0.31, "ligand's_Bader_charge_e": -0.62, "electronic_energy_to_part_the_unrelaxed_fragments_kJ_per_mol": 546, "their_relaxation_afterwards_kJ_per_mol": {"the rest": -20, "the ligand": 0}}, "ceilings_on_the_rate": {"method": "A rough ceiling, as no path was searched: the equilibrium constant, times the rate at which the two products would rejoin if every collision of hard spheres 5 Å across did so, and at most kT/h. A barrier to rejoining, a change of spin or the need to line up makes the real rate lower, perhaps by powers of ten. It's the forward rate alone, in the high-pressure limit, so a small molecule at a reactor's pressure can be far slower, and a surface far faster. The rates aren't checked against measurements, and an error of 10 kJ/mol changes one 8-fold at 300 °C. The methods share their entropies, whose error can be tenfold too, and isn't in the spread.", "200 °C": {"log10_of_the_rate_per_s": {"ωB97M-V": -40.3, "PBE0-D3(BJ)": -39.8, "r²SCAN-D4": -40.5, "ωB97M(2)": -40.3, "CCSD(T)": -40.2}, "spread_across_methods_in_powers_of_ten": 0.7, "in_ωB97M-V": {"set_by": "the products' parting", "ΔH_kJ_per_mol": 523, "log10_of_the_prefactor_of_exp(−ΔH/RT)_per_s": 17.5}}, "300 °C": {"log10_of_the_rate_per_s": {"ωB97M-V": -30.2, "PBE0-D3(BJ)": -29.8, "r²SCAN-D4": -30.4, "ωB97M(2)": -30.3, "CCSD(T)": -30.2}, "spread_across_methods_in_powers_of_ten": 0.6, "in_ωB97M-V": {"set_by": "the products' parting", "ΔH_kJ_per_mol": 523, "log10_of_the_prefactor_of_exp(−ΔH/RT)_per_s": 17.5}}, "400 °C": {"log10_of_the_rate_per_s": {"ωB97M-V": -23.1, "PBE0-D3(BJ)": -22.8, "r²SCAN-D4": -23.3, "ωB97M(2)": -23.2, "CCSD(T)": -23.1}, "spread_across_methods_in_powers_of_ten": 0.5, "in_ωB97M-V": {"set_by": "the products' parting", "ΔH_kJ_per_mol": 523, "log10_of_the_prefactor_of_exp(−ΔH/RT)_per_s": 17.4}}}, "species": [{"species": "HfHCl3", "name": "trichlorohydridohafnium", "formula": "HCl3Hf", "spin": "singlet", "starts_relaxed": {"by the learned potential": 16, "by DFT, until clearly higher": 3}, "in_PBE0-D3(BJ)": {"bonds_to_the_centre": [{"ligand": "H", "count": 1, "distances_Å": {"Hf–H": 1.811}, "bond_order": 0.86, "relaxed_force_constant_N_per_m": 187, "ligand's_intrinsic_charge_e": -0.29}, {"ligand": "Cl", "count": 3, "distances_Å": {"Hf–Cl": 2.302}, "bond_order": 1.09, "relaxed_force_constant_N_per_m": 259, "ligand's_intrinsic_charge_e": -0.31}], "angles_degrees": {"Cl–Hf–Cl": [113], "Cl–Hf–H": [105]}, "centre's_charge_e": {"intrinsic": 1.22, "Bader": 2.36}, "dipole_moment_D": 0.23, "highest_filled_level_eV": -9.23, "orbital_gap_eV": 7.09, "zero_point_energy_kJ_per_mol": 25.6, "entropy_at_298_K_J_per_mol_K": 350, "strongest_harmonic_infrared_bands_[cm⁻¹,km/mol]": [[384, 103], [529, 183], [1800, 208]], "atoms_Å": "Hf 0.000 0.000 0.000; H 1.319 -0.988 -0.750; Cl 0.841 2.140 0.123; Cl -0.373 -0.956 2.061; Cl -1.790 -0.197 -1.434"}}, {"species": "HfHCl2", "name": "dichlorohydridohafnium", "formula": "HCl2Hf", "spin": "doublet", "⟨S²⟩_in_ωB97M-V": 0.751, "starts_relaxed": {"by the learned potential": 16, "by DFT, until clearly higher": 5}, "in_PBE0-D3(BJ)": {"bonds_to_the_centre": [{"ligand": "H", "count": 1, "distances_Å": {"Hf–H": 1.835}, "bond_order": 0.82, "relaxed_force_constant_N_per_m": 171, "ligand's_intrinsic_charge_e": -0.34}, {"ligand": "Cl", "count": 2, "distances_Å": {"Hf–Cl": 2.312}, "bond_order": 1.05, "relaxed_force_constant_N_per_m": 244, "ligand's_intrinsic_charge_e": -0.35}], "angles_degrees": {"Cl–Hf–Cl": [127], "Cl–Hf–H": [116]}, "centre's_charge_e": {"intrinsic": 1.04, "Bader": 1.88}, "centre's_intrinsic_spin_population": 1.04, "dipole_moment_D": 0.14, "highest_filled_level_eV": -5.95, "orbital_gap_eV": 3.55, "zero_point_energy_kJ_per_mol": 19.0, "entropy_at_298_K_J_per_mol_K": 329, "strongest_harmonic_infrared_bands_[cm⁻¹,km/mol]": [[117, 31], [368, 61], [526, 92], [1721, 277]], "atoms_Å": "Hf 0.000 0.000 0.000; H 0.757 -1.084 -1.273; Cl 0.189 2.278 -0.349; Cl -1.034 -1.065 1.772"}}, {"species": "Cl", "name": "chlorine atom", "formula": "Cl", "smiles": "[Cl]", "spin": "doublet", "⟨S²⟩_in_ωB97M-V": 0.752}], "run_times": ["search over shapes, conformers and spins, with the learned potential OrbMol-v2, 2 runs (4 to 5 atoms): 17 to 25 s each on 4 vCPUs (AMD EPYC).", "PBE0-D3(BJ) relaxations and vibrations, in the DFT code, 3 runs (1 to 5 atoms): 5 to 547 s each on 4 vCPUs (AMD EPYC, Intel Xeon).", "single points in four functionals, with PBE0's charges and bond orders, in the DFT code, 3 runs (1 to 5 atoms): 7 to 101 s each on 4 vCPUs (AMD EPYC, Intel Xeon).", "PBE0 single points without and with spin–orbit coupling, in the DFT code, 3 runs (2 to 5 atoms): 3 to 38 s each on 4 vCPUs (AMD EPYC).", "CCSD(T) in a triple-zeta basis, and MP2 in a quadruple-zeta one, in the DFT code (5 atoms): 28 s on 16 vCPUs (AMD EPYC).", "CCSD(T) in a triple-zeta basis, and MP2 in a quadruple-zeta one, in the DFT code (4 atoms): 65 s on 8 vCPUs (AMD EPYC).", "CCSD(T) in a triple-zeta basis, and MP2 in a quadruple-zeta one, in the DFT code (1 atoms): 4 s on 4 vCPUs (AMD EPYC).", "PBE0-D3(BJ) single points of the two unrelaxed fragments, in the DFT code (4 atoms): 17 s on 4 vCPUs (AMD EPYC)."]}